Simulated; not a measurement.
{"formula": "K2Ni2PuS4", "space_group": "C2/m", "property": "plasma frequency and Fermi velocity", "method": {"name": "r²SCAN", "program": "The DFT code and BoltzTraP2 26.3.1", "known_error": "In our tests on 28 metals, its plasma frequencies missed the measured ones by 13% in the median and were mostly too high, most of all in the magnets Fe and FeSn, at 1.7 and 2.6 times the measured."}, "notes": ["BoltzTraP2 interpolated the bands from 464 irreducible k-points. The sums over the Fermi surface are at 300 K, without spin–orbit coupling. The plasma frequency is Drude's, unscreened. All electrons are taken to have one mean free path λ, which isn't calculated. Correlations that make electrons heavier are left out.", "In reality an actinide's 5f bands are much changed by spin–orbit coupling and by correlation, which are left out, so these figures are only a rough guide wherever those bands reach the Fermi level.", "These are the figures of the magnetic order that is given, and can change much with that order.", "The remaining notes are on the crystal's structure and ground state.", "A partly filled 5f shell has several states in r²SCAN, and a calculation can end in one that is up to 0.1 eV per atom above the lowest, with another gap and another ranking of the magnetic orders. In our tests, r²SCAN's volumes for metals with moments on plutonium ran from 6% too small to 10% too large.", "The ground state's moments on plutonium are the spins alone, without the orbital moments that spin–orbit coupling brings. The real moments on plutonium, and their order, may be quite different, and in many such metals they vanish.", "DFT can miss strong correlation in the 5f bands of plutonium, so the real states at the Fermi level may be quite different.", "r²SCAN can give a metal moments that are too large, or that the real one lacks, and can choose the wrong order."], "caution": "Some of these results are doubtful; see the notes after them.", "structure": {"cell": {"a": 14.364, "b": 3.906, "c": 7.558, "beta": 110.3}, "sites": [["K", "4i", 0.1322, 0, 0.5569], ["Ni", "4i", 0.3148, 0, 0.0126], ["Pu", "2a", 0, 0, 0], ["S", "4i", 0.2026, 0, 0.1649], ["S", "4i", 0.4737, 0, 0.2308]], "relaxed_in": "r²SCAN", "starting_structure": "a calculated one from the Alexandria database"}, "values": {"plasma_frequency_eV": 1.07, "rms_fermi_velocity_1e5_m_per_s": 1.47, "resistivity_times_mean_free_path_1e-16_ohm_m2": 76.3, "lowest_plasma_frequency_eV": 0.04, "highest_plasma_frequency_eV": 1.38, "resistivity_times_mean_free_path_along_best_axis_1e-16_ohm_m2": 46.1, "resistivity_times_mean_free_path_along_worst_axis_1e-16_ohm_m2": null}, "ground_state": {"method": "r²SCAN", "program": "dft", "energy_above_hull_meV_per_atom": 33, "magnetic_order": "antiferromagnetic", "kind_of_order_is_decided_in_this_method": false}, "notes_on_the_results": {"notes": ["The plasma frequency is 1.38 eV along b, 1.23 along a and 0.04 normal to the ab plane, with a root mean square of 1.07. On their own k-mesh, these sums have 0.44 states per eV and atom at the Fermi level.", "The resistivity times λ is 46.1 × 10⁻¹⁶ Ω m² along b, 56.8 along a and 26000 normal to the ab plane, with a harmonic mean of 76.3. A product of over 999 isn't given as a value, since it is only rough, and the k-mesh's noise can make it far too low.", "A plasma frequency under 0.2 eV may be mostly the k-mesh's noise.", "The remaining notes are on the crystal's structure and ground state.", "The magnetic order is undecided, since the lowest states are too close to rank with confidence."]}, "run_times": {"this_property": ["r²SCAN single point with band energies, 6 runs (18 atoms, 300 k-points, spin-polarised): from 2.2 min (bands at 64 k-points) to 4.7 min (bands at 320 k-points) on 16 vCPUs (Intel Xeon), summing to 21 min.", "BoltzTraP2, band interpolation and Boltzmann transport, 3 runs (18 atoms, 16 bands): from 2 s (64 irreducible k-points) to 5 s (464 irreducible k-points) on 4 vCPUs (AMD EPYC), summing to 10 s.", "Together these used 5.7 vCPU-hours."]}}